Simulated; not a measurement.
{"formula": "FePdCl5", "space_group": "C2/c", "property": "refractive index and optical absorption", "method": {"name": "r²SCAN+U+rVV10 by independent particles, moved to HSE06's gap, without excitons, local fields, phonons or spin–orbit coupling", "program": "dft", "known_error": "We have no test on magnets, and in our tests on 54 other crystals with direct gaps over 1.2 eV, it missed the refractive index measured below the gap by 3% on average."}, "notes": ["The onsets share the error of HSE06's gap. In our tests on 44 magnetic insulators of 3d metals, HSE06 missed the measured gap, mostly an edge of absorption, by 0.7 eV on average, and was usually too wide.", "The remaining notes are on the crystal's structure and ground state.", "In our tests on five chlorides and bromides, the gap in r²SCAN with a U was up to 1.5 eV too narrow.", "r²SCAN+U+rVV10 can choose the wrong magnetic order, or give one to a crystal that really has none."], "caution": "Some of these results are doubtful; see the notes after them.", "structure": {"cell": {"a": 8.591, "b": 11.45, "c": 8.282, "beta": 116.08}, "sites": [["Fe", "4e", 0, 0.3959, 0.25], ["Pd", "4a", 0, 0, 0], ["Cl", "4e", 0, 0.9076, 0.25], ["Cl", "8f", 0.0114, 0.2871, 0.4667], ["Cl", "8f", 0.2081, 0.461, 0.8398]], "relaxed_in": "r²SCAN+U+rVV10 (U = 2.5 eV on Fe)", "starting_structure": "a calculated one from the Alexandria database"}, "values": {"refractive_index_at_long_wavelengths": 2.11, "electronic_permittivity": 4.45, "refractive_index_at_589_nm": 2.37, "refractive_index_at_589_nm_by_polarisation": {"along b": 2.1, "at 16° from a": 2.32, "at 10° from c": 2.66}, "birefringence_at_long_wavelengths": 0.339, "birefringence_at_589_nm": 0.567, "abbe_number": null, "onset_of_direct_absorption_at_1_per_μm_eV": 2.29, "onset_above_band_gap_eV": 0.19, "onset_of_direct_absorption_at_10_per_μm_eV": 2.84, "direct_absorption_at_589_nm_per_μm": 0.0087, "efficiency_of_an_ideal_solar_cell_0.5_μm_thick_by_direct_absorption_percent": 16.3}, "ground_state": {"method": "r²SCAN+U+rVV10", "program": "dft", "energy_above_hull_meV_per_atom": 107, "magnetic_order": "antiferromagnetic"}, "notes_on_the_results": {"notes": ["Every transition is moved up by 1.08 eV, which makes the least direct gap 2.10 eV, as in HSE06. That is also its band gap.", "The transition across r²SCAN+U+rVV10's least direct gap is forbidden or nearly so: its Kane energy 2|p|²/m is under 0.01 eV. No transition at that point up to 3.0 eV higher has a mean Kane energy of 1 eV.", "Some polarisation reaches 1 per μm at 2.20 eV, and at 2.31 eV all of them do, a spread of 0.11 eV. The first polarisation lies along c and the last perpendicular to the bc plane, 87° apart.", "Up to 9 eV, the mean ε₂, smoothed by 0.1 eV, has peaks of 5.0 at 3.3 eV and 3.0 at 5.2 eV.", "Light of 589 nm lies above the direct gap, so the index there is the real part of a complex one, which we haven't tested and which can change fast with the wavelength. The mean index rises by 0.2474 from 656 to 486 nm, for an Abbe number of 5.6, which doesn't count, since the crystal absorbs at or near those wavelengths.", "Sunlight (AM1.5G) offers 12.5 mA/cm² above the band gap of 2.10 eV, of which a film 500 nm thick on a mirror, with no reflection at its front, absorbs 9.9. With only the radiative loss of a perfect absorber with that gap, a film's efficiency would be 16.3%. That is as uncertain as the absorption near the edge.", "The shift exceeds the gap that it corrects, so the strength of the absorption near the edge is uncertain. Where that absorption is strong, the index is uncertain too, even at long wavelengths. In a magnet one shift for all transitions is crude, and those within an ion's own shell, which colour many such crystals, are missing. Local fields would lower the index and the absorption most for light polarised perpendicular to its layers. In our tests on four layered semiconductors, that index less the one within the layers was 0.2 to 0.6 too high, so a large birefringence may be half the real one, and a small one many times too small or of the wrong sign."]}, "run_times": {"this_property": ["HSE06 single point with band energies (28 atoms, 12 k-points, bands at 6 k-points, spin-polarised): 2.4 min on 32 vCPUs (Intel Xeon).", "r²SCAN+U+rVV10 single point with independent-particle optics (28 atoms, 64 k-points, 32-point k-mesh for the optics, 310 bands, k·p interpolation between the k-points, spin-polarised): 4.0 min on 16 vCPUs (Intel Xeon).", "r²SCAN+U+rVV10 single point with independent-particle optics (28 atoms, 64 k-points, 1 k-point for the optics, 82 empty bands, spin-polarised): 2.0 min on 16 vCPUs (Intel Xeon).", "Together these used 2.9 vCPU-hours."]}}